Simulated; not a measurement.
{"formula": "Hf3Se4", "space_group": "C2/m", "property": "band gap", "method": {"name": "HSE06, without phonons or spin–orbit coupling", "program": "dft", "known_error": "In our tests HSE06 closed several narrow gaps, of up to 0.3 eV, and an optical one of 0.75 eV. A zero can also be false where the real crystal has a lower symmetry."}, "notes": ["The calculation keeps the crystal's symmetry, so it could miss a gap that needs orbitals or charges to order, or atoms to pair."], "caution": "The crystal's structure or ground state is in some doubt; see the notes after the results.", "values": {"band_gap_eV": 0.0}, "structure": {"cell": {"a": 14.399, "b": 3.634, "c": 6.675, "beta": 118.41}, "sites": [["Hf", "2a", 0, 0, 0], ["Hf", "4i", 0.2539, 0, 0.2029], ["Se", "4i", 0.1049, 0, 0.7653], ["Se", "4i", 0.3637, 0, 0.696]], "relaxed_in": "r²SCAN", "starting_structure": "a guess, made by putting other elements into another crystal's structure, and relaxing or resizing it with learned potentials"}, "ground_state": {"method": "r²SCAN", "program": "dft", "energy_above_hull_meV_per_atom": 76, "band_gap_eV": 0.0, "band_gap_with_spin_orbit_eV": 0.0, "magnetic_order": "none"}, "notes_on_the_results": {"notes": ["The remaining notes are on the crystal's structure and ground state.", "Another structure of this formula, one built by analogy with a form of Ti₃Se₄, in space group P6_3/m, lies 34 meV per atom below the crystal."]}, "run_times": {"this_property": ["HSE06 single point with band energies (7 atoms, 108 k-points, bands at 11 k-points): 36 s on 16 vCPUs (AMD EPYC)."]}}